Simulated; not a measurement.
{"formula": "CuAuS", "space_group": "Cmcm", "property": "infrared spectrum", "method": {"name": "r²SCAN, from the harmonic vibrations at Γ and the Born charges", "program": "dft", "known_error": "In our tests of r²SCAN on 200 measured infrared and Raman lines of 41 crystals, half of the frequencies were within 1.6% and nine in ten within 7%, soft ones worst, but no intensity was compared with a measurement."}, "notes": ["By symmetry, the optical modes are 2Ag + 2B1g + 2B3g, seen in Raman spectra alone; 3B1u + 3B2u + 2B3u, seen in infrared spectra alone; and Au, seen in neither.", "Only a few kinds of bond are examined in naming a mode's motion, so it may also stretch others.", "The lines are at their harmonic, transverse frequencies. Stability away from Γ wasn't calculated. Intensities are areas, averaged over directions and for a mole of the formula as it's written. A relative one has the largest as 100, and is null where symmetry forbids the line. Brackets give the direction of the field that is absorbed. Only the main shares of the kinetic energy are given.", "The values leave out spin–orbit coupling.", "The remaining notes are on the crystal's structure and ground state.", "r²SCAN puts Cu's and Ag's filled d levels too high, so such a compound's gap is typically 0.6 to 1.1 eV too narrow, and can close."], "caution": "Some of these results are doubtful; see the notes after them.", "values": {"infrared_active_lines": 8, "strongest_line_cm-1": 324, "its_intensity_km_per_mol": 104, "total_intensity_km_per_mol": 273, "highest_polar_longitudinal_frequency_cm-1": 395, "lines": [{"frequency_cm-1": 29, "symmetry": "B1g", "relative_intensity": null, "raman_active": true, "kinetic_energy": "Cu 68%, S 32%"}, {"frequency_cm-1": 58, "symmetry": "Au", "relative_intensity": null, "raman_active": false, "kinetic_energy": "Au 100%"}, {"frequency_cm-1": 61, "symmetry": "B1u (∥ c)", "relative_intensity": 17, "raman_active": false, "kinetic_energy": "Au 52%, Cu 39%"}, {"frequency_cm-1": 93, "symmetry": "B3g", "relative_intensity": null, "raman_active": true, "kinetic_energy": "Cu 100%"}, {"frequency_cm-1": 95, "symmetry": "B3u (∥ a)", "relative_intensity": 2, "raman_active": false, "kinetic_energy": "Cu 51%, Au 32%, S 17%"}, {"frequency_cm-1": 104, "symmetry": "B1u (∥ c)", "relative_intensity": 10, "raman_active": false, "kinetic_energy": "Au 61%, Cu 39%"}, {"frequency_cm-1": 109, "symmetry": "B2u (∥ b)", "relative_intensity": 2, "raman_active": false, "kinetic_energy": "Au 90%"}, {"frequency_cm-1": 121, "symmetry": "Ag", "relative_intensity": null, "raman_active": true, "kinetic_energy": "Cu 98%"}, {"frequency_cm-1": 137, "symmetry": "B2u (∥ b)", "relative_intensity": 31, "raman_active": false, "kinetic_energy": "Cu 75%, Au 25%"}, {"frequency_cm-1": 317, "symmetry": "Ag", "relative_intensity": null, "raman_active": true, "kinetic_energy": "S 98%", "motion": "stretches Au–S"}, {"frequency_cm-1": 324, "symmetry": "B2u (∥ b)", "relative_intensity": 100, "raman_active": false, "kinetic_energy": "S 82%, Au 17%", "motion": "stretches Au–S"}, {"frequency_cm-1": 327, "symmetry": "B1u (∥ c)", "relative_intensity": 98, "raman_active": false, "kinetic_energy": "S 80%, Au 20%", "motion": "stretches Au–S"}, {"frequency_cm-1": 337, "symmetry": "B3g", "relative_intensity": null, "raman_active": true, "kinetic_energy": "S 100%", "motion": "stretches Au–S"}, {"frequency_cm-1": 383, "symmetry": "B1g", "relative_intensity": null, "raman_active": true, "kinetic_energy": "S 68%, Cu 32%", "motion": "stretches Cu–S"}, {"frequency_cm-1": 395, "symmetry": "B3u (∥ a)", "relative_intensity": 3, "raman_active": false, "kinetic_energy": "S 72%, Cu 28%", "motion": "stretches Cu–S"}]}, "structure": {"cell": {"a": 4.121, "b": 8.576, "c": 6.991}, "sites": [["Cu", "4c", 0, 0.2377, 0.25], ["Au", "4a", 0, 0, 0], ["S", "4c", 0, 0.8218, 0.25]], "relaxed_in": "r²SCAN", "starting_structure": "a calculated one from the Alexandria database"}, "ground_state": {"method": "r²SCAN", "program": "dft", "energy_above_hull_meV_per_atom": 40, "magnetic_order": "none"}, "notes_on_the_results": {"notes": ["The second strongest line, at 327 cm⁻¹, is 98% as strong as the strongest, so a small error could make them change places.", "The Born charges, as means over directions and each element's atoms, are 1.06 for Cu, 0.21 for Au and −1.26 for S. A line's dipole needn't follow from the mean Born charges, since their principal values run from 0.46 to 1.50 for Cu, from −0.50 to 1.42 for Au and from −1.83 to −0.16 for S."]}, "run_times": {"this_property": ["r²SCAN DFPT Γ-point phonons, permittivity and Born charges with their ground state (6 atoms, 192 k-points, 756-point k-mesh for the density and further k-points of its own for the field's response): 52 s on 16 vCPUs (AMD EPYC)."]}}